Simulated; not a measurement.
{"film": "amorphous In–Ga–Zn oxide (In:Ga:Zn = 2:1:2)", "defect": "one added H", "series": "Added H atoms in amorphous In–Ga–Zn oxide (In:Ga:Zn = 2:1:2), from site to site", "method": "Plane-wave PAW DFT in our DFT code, at the one k-point (¼, ¼, ¼) and at the film's own fixed lattice. r²SCAN found the structures, with the middle of a smooth cutoff at 330 eV in the searches and then at 540 eV. HSE06, DD-PBE0 and HISS are single points at those structures, at 510 eV. DD-PBE0 has 1/ε∞ = 0.265 of exact exchange, by the film's calculated ε∞, and HISS is a double range-separated hybrid. An even number of electrons was relaxed without spin, and then tested for a lower magnetic state in r²SCAN, but in the hybrids only at saddles with a narrow gap. \"HSE06, relaxed\" is no single point, but has each structure converged again in HSE06. At each charge DFT relaxed starting structures about the site, and for a full shell that stayed there a learned potential proposed more. The lowest form at the site was taken, which needn't be the lowest in the cell. Where hops were searched, it then settled, step by step, into any lower minimum that it reaches with its electrons kept, either over less than 0.2 eV or, if that minimum is no hop away, by a way no higher than its lowest hop. Values are for the settled form unless they say otherwise. H was searched throughout one sphere, of radius 3.5 Å about an O, so its forms lie at different places. At +1 it's a hydroxyl. At −1 it was searched as H⁻ on metal, and separately as a hydroxyl beside two electrons that metals trap within 4.2 Å of the H, and a level takes the lower of those in each method unless it says otherwise. That second search mostly began by drawing two metals together as the O between them made way. It had no learned potential, hops or settling, so how fast its form arises is unknown, and charge 0 wasn't started from it. A hop moves an O or H by over 1.5 Å to another site, or changes what an H is bonded to. It keeps any trapped electrons at every minimum and saddle on its way, and in r²SCAN has a barrier back of at least 0.15 eV. Its barrier is r²SCAN's highest saddle over the start, with no zero-point energy or correction for images. Where it has several, those within 0.1 eV of that one were tested too, and some lower ones, as where its prefactor is large. Its rate adds the waiting time over any of them that lengthens the wait by a quarter or more in some method. An untested one may still be the slowest. A rate is along that one way, and counts no time in any minimum but the start. A hop's end may fall further. A single hop may be undone, so these aren't the activation energies of diffusion. Climbing-image nudged elastic bands (NEBs) ran towards the likeliest neighbouring minima. A saddle was sought at each hump, and any that converged was relaxed down both sides, until saddles, or NEBs with no hump, joined the two ends, or a few rounds had run. The lowest hops found are given, with each sort of end in turn. Rates are from harmonic transition-state theory with quantum modes and no thermal expansion, times Skodje and Truhlar's tunnelling factor for a parabolic barrier. A prefactor is one saddle's rate divided by exp(−barrier/kT), so it includes the zero-point energy, which the barrier leaves out. Every method's rate has r²SCAN's prefactor, in which any other mode within 15 cm⁻¹ of zero counts as 15. The modes are the whole cell's, at the lower cutoff. Structures and charges are r²SCAN's. In, Ga and Zn count as bonded to O within 2.65, 2.35 and 2.5 Å, and to H within 2.45, 2.2 and 2.25. A bond to O is broken or made if it passes that by 0.15 Å on both sides. Coordinates are in Å from the O, the vacant site, the H or the middle of two H.", "film's_making": "The film is modelled by 7 cubic, periodic and stoichiometric cells of 161 atoms, with no surface and no hydrogen of their own. A learned potential cooled each from a melt, at 10 K/ps from 1,900 to 700 K, at no pressure. 1 more of this film's cells was dropped for beginning to crystallise. r²SCAN relaxed the cells to zero pressure, though a cube keeps a shear stress of about 1 GPa, and aged them: it put a vacancy (neutral, and +2) or a proton at each O, or a hydride beside each metal atom, relaxed, undid that and relaxed again, and kept any form that was over 0.04 eV lower with no O–O or metal–metal bond. A wider search can still find lower ones. A sputtered or ALD film isn't made so, and its structure may differ.", "known_errors": "At 34 sites r²SCAN's search was repeated with twice the effort and another seed. Of their 50 lowest barriers, 37 stayed within 0.05 eV. The rest moved by a median of 24%, and three several-fold, mostly as the defect began in another form. At the full cutoff and with opposite finite differences, 12 hops' r²SCAN prefactors moved by 0.08 of a decade (root mean square; 20%), but the harmonic approximation itself wasn't tested. Converged again in cells eight times as large, in r²SCAN at the lower cutoff, 61 barriers moved by 0.10 eV (root mean square; 12% of their mean), and most where the defect rearranges the film widely. Nine more had saddles whose filled level lay over r²SCAN's conduction edge or within 0.3 eV of it, and at least four of those ionised. Even with their electrons kept at the defect, the nine fell by 25% on average (17% in HSE06 at those structures), and two by over 75%. At the same structures, 31 r²SCAN barriers differed in VASP by 0.05 eV (root mean square; 6%). Against the RPA at the same structures, 36 barriers of defects with H were on average 12% lower in r²SCAN, and 7 to 8% in HSE06 and DD-PBE0, while HISS's scattered by 12%. For 24 of bare vacancies, the root mean square difference was 5% in HSE06 and DD-PBE0, 10% in r²SCAN and 14% in HISS. ", "lab_check": "We found no measurement of single hops in a film, or of H⁻'s, so only H⁺'s long-range diffusion was tested. For H⁺ in crystalline In₂O₃, HSE06's diffusivity at 450 °C was 6 times the measured one, within our bar of 30 times, but its activation energy was 44% (0.21 eV) too high, which misses our bar of 25%. In amorphous InGaZnO₄, HSE06's diffusivity (a geometric mean of eight cells) was off from four measured ones by a factor of 12 (from the logarithms' root mean square), within the bar of 30, being about 12 times too low at 100 °C and 19 times too high at 400. Its activation energy was 54% (0.44 eV) over the slope through those four, which misses the bar of 25%, and the other methods' were 46 to 68% over. The search was widened after the first comparison, in which HSE06 had a factor of 14 and 61%. The four are from one study, by way of a later paper's figure, of films rich in H whose ratio we took to be 1:1:1, and don't lie on one line: deuterium's slope up to 200 °C is 0.89 eV, and H's from 300 °C is 1.29. In crystalline ZnO, where we set no bar as measured slopes disagree, HSE06's diffusivity at 300 °C was about 85 times two measured ones, which traps may lower. Models of films' anneals and transistors' drift that were built on like calculations have missed their tests against measurements.", "cell": {"atoms": "In28 Ga14 Zn28 O91", "side_Å": 12.71, "film's_density_g/cm³": 6.03}, "site": "cell 2, site 93, an O that was chosen at random, apart from its cell's others", "charges": [{"charge": "+1", "start": {"hydrogen_is": "a hydroxyl", "hydrogen": [{"nearest_O_Å": 0.985, "next_O_Å": 1.74, "between_those_O_Å": 2.7, "nearest_O's_metals": "In at 2.08 Å (4 O), In at 2.15 Å (6 O)", "Bader_charge_e": 0.61}]}, "search": "34 relaxations at neighbouring places, 51 NEBs and 57 saddles", "hops": [{"hop": "the proton moves to another O", "saddles_on_the_way": 3, "at_the_highest": "a rearrangement on the way", "H_moves_Å": [3.28], "film's_change": {"furthest_move": "O by 0.96 Å", "move_over_0.5_Å": "2 O, 2 Zn and 1 In", "bonds_broken": "2 In–O and 1 Zn–O", "bonds_made": "1 In–O, 1 Ga–O and 2 Zn–O"}, "saddle": {"its_unstable_mode_moves_most": "H", "hydrogen": [{"nearest_O_Å": 0.972, "next_O_Å": 2.07, "between_those_O_Å": 2.62, "nearest_O's_metals": "Zn at 1.88 Å (4 O), Zn at 2.04 Å (5 O)", "Bader_charge_e": 0.58}], "atoms_within_3.5_Å_of_the_moving_H_xyz": "H 0.00 0.00 0.00; O -0.40 0.86 0.23; O 1.68 -0.46 1.12; Zn -0.02 0.41 2.19; Zn -2.07 0.89 -0.64; In 2.33 0.74 -0.37; O -0.79 -1.37 2.35; O 2.02 -0.56 -2.14; O 1.65 2.67 -0.47; O -3.33 0.05 0.80; Zn -2.56 -1.49 1.73; Zn 0.03 3.42 0.36; O -2.85 -0.25 -2.00", "imaginary_wavenumber_cm⁻¹": 101}, "end": {"hydrogen_is": "a hydroxyl", "hydrogen": [{"nearest_O_Å": 0.97, "next_O_Å": 2.37, "between_those_O_Å": 2.9, "nearest_O's_metals": "Zn at 1.90 Å (4 O), Zn at 2.21 Å (5 O), In at 2.27 Å (5 O)", "Bader_charge_e": 0.58}]}, "end_over_the_start_eV": {"r²SCAN": 0.93, "HSE06": 1.07, "DD-PBE0": 1.09, "HISS": 1.32, "HSE06, relaxed": 1.07}, "barrier_eV": {"r²SCAN": 1.15, "HSE06": 1.28, "DD-PBE0": 1.3, "HISS": 1.52, "HSE06, relaxed": 1.28}, "barrier's_range_across_methods": {"eV": 0.37, "percent_of_their_mean": 28}, "zero-point_change_eV": -0.08, "other_saddles_that_slow_it": [{"over_r²SCAN's_highest_eV": {"r²SCAN": -0.03, "HSE06": -0.09, "DD-PBE0": -0.09, "HISS": -0.19}, "imaginary_wavenumber_cm⁻¹": 48, "zero-point_change_eV": -0.05, "prefactor_THz": {"100 °C": 28.0, "250 °C": 20.0, "400 °C": 17.0}}], "rates": {"100 °C": {"prefactor_THz": 180.0, "log10_of_the_rate_per_second": {"r²SCAN": -1.8, "HSE06": -3.2, "DD-PBE0": -3.5, "HISS": -6.2, "HSE06, relaxed": -3.2}, "range_in_decades": 4.4, "H's_rate_over_D's": 1.2}, "250 °C": {"prefactor_THz": 140.0, "log10_of_the_rate_per_second": {"r²SCAN": 2.4, "HSE06": 1.5, "DD-PBE0": 1.3, "HISS": -0.5, "HSE06, relaxed": 1.5}, "range_in_decades": 2.9, "H's_rate_over_D's": 1.1}, "400 °C": {"prefactor_THz": 130.0, "log10_of_the_rate_per_second": {"r²SCAN": 4.8, "HSE06": 4.1, "DD-PBE0": 4.0, "HISS": 2.6, "HSE06, relaxed": 4.1}, "range_in_decades": 2.1, "H's_rate_over_D's": 1.1}}, "notes": ["Its rates, and H's over D's (in r²SCAN), count the other saddle given too, while the barrier and the prefactor beside them are those of r²SCAN's highest alone. A height over it is from single points at both saddles, as the search left them, with spin tested only at a narrow gap. Relaxed HSE06 takes HSE06's."]}, {"hop": "the proton moves to another O", "saddles_on_the_way": 2, "H_moves_Å": [2.78], "film's_change": {"furthest_move": "Zn by 0.46 Å", "bonds_broken": "1 Zn–O", "bonds_made": "1 Zn–O"}, "saddle": {"its_unstable_mode_moves_most": "H", "hydrogen": [{"nearest_O_Å": 1.166, "next_O_Å": 1.3, "between_those_O_Å": 2.43, "nearest_O's_metals": "Ga at 1.91 Å (4 O), Zn at 2.05 Å (5 O), In at 2.41 Å (6 O)", "Bader_charge_e": 0.59}], "atoms_within_3.5_Å_of_the_moving_H_xyz": "H 0.00 0.00 0.00; O 0.49 -0.71 -0.79; O -0.12 0.74 1.06; Zn 0.87 -1.53 1.05; Ga 1.28 0.91 -1.39; Zn -1.95 0.59 1.49; O -0.01 2.09 -1.80; O 2.34 1.57 0.00; O -1.76 -0.26 -2.40; Zn -1.38 2.67 -0.55; In 1.01 2.43 1.70; O -2.46 -1.40 1.44; In -0.78 -2.06 -2.32; O 2.75 -1.32 1.24; O -2.92 1.59 0.03; O 0.42 -1.52 3.07; O 0.03 -3.32 0.99", "imaginary_wavenumber_cm⁻¹": 895}, "end": {"hydrogen_is": "a hydroxyl", "hydrogen": [{"nearest_O_Å": 0.973, "next_O_Å": 1.95, "between_those_O_Å": 2.9, "nearest_O's_metals": "Zn at 1.91 Å (4 O), In at 2.15 Å (6 O)", "Bader_charge_e": 0.57}]}, "end_over_the_start_eV": {"r²SCAN": 0.96, "HSE06": 0.92, "DD-PBE0": 0.92, "HISS": 0.87, "HSE06, relaxed": 0.91}, "barrier_eV": {"r²SCAN": 1.37, "HSE06": 1.37, "DD-PBE0": 1.38, "HISS": 1.42, "HSE06, relaxed": 1.36}, "barrier's_range_across_methods": {"eV": 0.06, "percent_of_their_mean": 4}, "zero-point_change_eV": -0.12, "rates": {"100 °C": {"prefactor_THz": 2900.0, "log10_of_the_rate_per_second": {"r²SCAN": -3.1, "HSE06": -3.0, "DD-PBE0": -3.2, "HISS": -3.7, "HSE06, relaxed": -2.9}, "range_in_decades": 0.7, "H's_rate_over_D's": 4.4}, "250 °C": {"prefactor_THz": 970.0, "log10_of_the_rate_per_second": {"r²SCAN": 1.8, "HSE06": 1.8, "DD-PBE0": 1.7, "HISS": 1.3, "HSE06, relaxed": 1.9}, "range_in_decades": 0.5, "H's_rate_over_D's": 2.9}, "400 °C": {"prefactor_THz": 560.0, "log10_of_the_rate_per_second": {"r²SCAN": 4.5, "HSE06": 4.5, "DD-PBE0": 4.4, "HISS": 4.1, "HSE06, relaxed": 4.6}, "range_in_decades": 0.4, "H's_rate_over_D's": 2.3}}}, {"hop": "the proton moves to another O", "saddles_on_the_way": 2, "at_the_highest": "H turns on its O", "H_moves_Å": [3.43], "film's_change": {"furthest_move": "O by 0.63 Å", "move_over_0.5_Å": "1 O, 1 In and 1 Zn", "bonds_broken": "2 In–O and 1 Ga–O", "bonds_made": "1 In–O, 1 Ga–O and 1 Zn–O"}, "saddle": {"its_unstable_mode_moves_most": "H", "hydrogen": [{"nearest_O_Å": 0.97, "next_O_Å": 2.19, "between_those_O_Å": 3.04, "nearest_O's_metals": "Ga at 1.92 Å (5 O), In at 2.30 Å (6 O)", "Bader_charge_e": 0.54}], "atoms_within_3.5_Å_of_the_moving_H_xyz": "H 0.00 0.00 0.00; O 0.52 0.38 -0.72; Zn 0.66 0.25 1.87; O -0.14 -1.63 1.46; In -1.01 -0.65 -2.08; Ga 0.87 2.27 -0.62; O -0.03 2.12 1.42; O -1.89 1.21 -1.95; O 0.07 -2.59 -1.52; O -2.48 -1.66 -0.53; O 2.55 0.17 1.76; O -2.63 0.10 1.90; Zn -1.91 2.01 1.90; In -1.14 -3.20 0.15; Zn 1.95 -2.39 -1.48", "imaginary_wavenumber_cm⁻¹": 361}, "end": {"hydrogen_is": "a hydroxyl", "hydrogen": [{"nearest_O_Å": 1.006, "next_O_Å": 1.62, "between_those_O_Å": 2.61, "nearest_O's_metals": "Ga at 1.92 Å (5 O), Zn at 2.10 Å (5 O), In at 2.34 Å (6 O)", "Bader_charge_e": 0.61}]}, "end_over_the_start_eV": {"r²SCAN": 0.76, "HSE06": 0.84, "DD-PBE0": 0.86, "HISS": 1.0, "HSE06, relaxed": 0.84}, "barrier_eV": {"r²SCAN": 1.45, "HSE06": 1.54, "DD-PBE0": 1.55, "HISS": 1.69, "HSE06, relaxed": 1.48}, "barrier's_range_across_methods": {"eV": 0.24, "percent_of_their_mean": 16}, "zero-point_change_eV": -0.06, "rates": {"100 °C": {"prefactor_THz": 750.0, "log10_of_the_rate_per_second": {"r²SCAN": -4.7, "HSE06": -5.9, "DD-PBE0": -6.1, "HISS": -8.0, "HSE06, relaxed": -5.1}, "range_in_decades": 3.3, "H's_rate_over_D's": 1.4}, "250 °C": {"prefactor_THz": 640.0, "log10_of_the_rate_per_second": {"r²SCAN": 0.8, "HSE06": 0.0, "DD-PBE0": -0.1, "HISS": -1.5, "HSE06, relaxed": 0.6}, "range_in_decades": 2.3, "H's_rate_over_D's": 1.3}, "400 °C": {"prefactor_THz": 610.0, "log10_of_the_rate_per_second": {"r²SCAN": 3.9, "HSE06": 3.3, "DD-PBE0": 3.2, "HISS": 2.1, "HSE06, relaxed": 3.7}, "range_in_decades": 1.8, "H's_rate_over_D's": 1.3}}}, {"hop": "the proton moves to another O", "saddles_on_the_way": 3, "at_the_highest": "H turns on its O", "H_moves_Å": [5.24], "film's_change": {"furthest_move": "O by 1.71 Å", "move_over_0.5_Å": "5 O, 1 Zn and 1 In", "bonds_broken": "3 In–O and 3 Zn–O", "bonds_made": "2 In–O, 1 Ga–O and 2 Zn–O"}, "saddle": {"its_unstable_mode_moves_most": "H", "hydrogen": [{"nearest_O_Å": 0.968, "next_O_Å": 1.99, "between_those_O_Å": 2.65, "nearest_O's_metals": "Zn at 1.98 Å (4 O), Zn at 2.17 Å (5 O), In at 2.25 Å (5 O)", "Bader_charge_e": 0.58}], "atoms_within_3.5_Å_of_the_moving_H_xyz": "H 0.00 0.00 0.00; O 0.55 -0.29 -0.74; O 0.36 -0.52 1.89; In 0.65 1.41 1.90; In 0.12 -2.48 -0.43; Zn 0.53 0.24 -2.65; Zn 2.66 -0.50 -0.29; O -2.00 -2.30 -0.89; O -1.56 1.82 2.16; O 2.91 1.48 0.28; O 2.15 -2.44 -0.91", "imaginary_wavenumber_cm⁻¹": 116}, "end": {"hydrogen_is": "a hydroxyl", "hydrogen": [{"nearest_O_Å": 0.978, "next_O_Å": 2.02, "between_those_O_Å": 2.94, "nearest_O's_metals": "Zn at 2.04 Å (5 O), In at 2.12 Å (4 O)", "Bader_charge_e": 0.6}]}, "end_over_the_start_eV": {"r²SCAN": 0.49, "HSE06": 0.51, "DD-PBE0": 0.52, "HISS": 0.54, "HSE06, relaxed": 0.51}, "barrier_eV": {"r²SCAN": 1.51, "HSE06": 1.58, "DD-PBE0": 1.6, "HISS": 1.78, "HSE06, relaxed": 1.58}, "barrier's_range_across_methods": {"eV": 0.28, "percent_of_their_mean": 17}, "zero-point_change_eV": -0.07, "rates": {"100 °C": {"prefactor_THz": 520.0, "log10_of_the_rate_per_second": {"r²SCAN": -5.6, "HSE06": -6.6, "DD-PBE0": -6.9, "HISS": -9.4, "HSE06, relaxed": -6.6}, "range_in_decades": 3.7, "H's_rate_over_D's": 1.2}, "250 °C": {"prefactor_THz": 420.0, "log10_of_the_rate_per_second": {"r²SCAN": 0.1, "HSE06": -0.6, "DD-PBE0": -0.8, "HISS": -2.6, "HSE06, relaxed": -0.6}, "range_in_decades": 2.7, "H's_rate_over_D's": 1.1}, "400 °C": {"prefactor_THz": 400.0, "log10_of_the_rate_per_second": {"r²SCAN": 3.3, "HSE06": 2.8, "DD-PBE0": 2.6, "HISS": 1.2, "HSE06, relaxed": 2.8}, "range_in_decades": 2.1, "H's_rate_over_D's": 1.1}}}]}, {"charge": "−1", "start": {"hydrogen_is": "H on metal", "hydrogen": [{"nearest_O_Å": 2.551, "its_metals": "Zn at 1.63 Å (3 O), Ga at 1.78 Å (5 O)", "Bader_charge_e": -0.44}]}, "search": "22 relaxations at neighbouring places, 12 NEBs and 16 saddles", "ionising": "It can give electrons to the conduction band, as it becomes a hydroxyl. In r²SCAN the lowest such way found has its top 1.29 eV over the start. That is only an upper bound, and has no rate, since the band lies well over its true edge at this k-point.", "hops": [{"hop": "H moves among the metals", "saddles_on_the_way": 2, "H_moves_Å": [3.78], "film's_change": {"furthest_move": "O by 1.50 Å", "move_over_0.5_Å": "4 O and 1 In", "bonds_broken": "3 In–O", "bonds_made": "2 In–O and 1 Zn–O"}, "saddle": {"its_unstable_mode_moves_most": "H", "hydrogen": [{"nearest_O_Å": 2.153, "its_metals": "Zn at 1.60 Å (4 O)", "Bader_charge_e": -0.36}], "atoms_within_3.5_Å_of_the_moving_H_xyz": "H 0.00 0.00 0.00; Zn -1.49 0.11 -0.59; O 1.20 -1.59 0.81; O -0.53 1.53 -1.82; Zn -0.24 -2.49 -0.26; Ga 1.63 0.01 2.13; O -2.04 -1.79 -0.05; O -2.59 1.03 0.85; Zn 0.76 0.40 -2.78; O 2.81 0.51 0.82; O 0.04 0.17 3.05; In -1.31 1.63 2.44; In 2.95 -1.34 -0.25; O -0.24 3.01 1.33; O 2.55 -0.38 -2.20; In -0.36 3.39 -0.73", "imaginary_wavenumber_cm⁻¹": 353}, "end": {"hydrogen_is": "H on metal", "hydrogen": [{"nearest_O_Å": 2.424, "its_metals": "Zn at 1.66 Å (4 O), Zn at 1.77 Å (4 O)", "Bader_charge_e": -0.43}]}, "end_over_the_start_eV": {"r²SCAN": 0.1, "HSE06": 0.07, "DD-PBE0": 0.08, "HISS": 0.12, "HSE06, relaxed": 0.07}, "barrier_eV": {"r²SCAN": 0.99, "HSE06": 1.01, "DD-PBE0": 1.02, "HISS": 1.1, "HSE06, relaxed": 0.99}, "barrier's_range_across_methods": {"eV": 0.11, "percent_of_their_mean": 11}, "zero-point_change_eV": -0.05, "rates": {"100 °C": {"prefactor_THz": 130.0, "log10_of_the_rate_per_second": {"HSE06": 0.5, "DD-PBE0": 0.3, "HISS": -0.7, "HSE06, relaxed": 0.7}, "range_in_decades": 1.5, "H's_rate_over_D's": 1.7}, "250 °C": {"prefactor_THz": 110.0, "log10_of_the_rate_per_second": {"HSE06": 4.4, "DD-PBE0": 4.2, "HISS": 3.4, "HSE06, relaxed": 4.5}, "range_in_decades": 1.0, "H's_rate_over_D's": 1.5}, "400 °C": {"prefactor_THz": 100.0, "log10_of_the_rate_per_second": {"HSE06": 6.5, "DD-PBE0": 6.4, "HISS": 5.8, "HSE06, relaxed": 6.6}, "range_in_decades": 0.8, "H's_rate_over_D's": 1.4}}, "notes": ["At the saddle, in r²SCAN, the highest filled level lies over the conduction edge or within 0.3 eV of it, so in a larger cell the band may take its electrons."]}, {"hop": "from H on metal to a hydroxyl", "saddles_on_the_way": 1, "H_moves_Å": [2.03], "film's_change": {"furthest_move": "O by 0.59 Å", "move_over_0.5_Å": "1 O", "bonds_broken": "1 Ga–O"}, "saddle": {"its_unstable_mode_moves_most": "H", "hydrogen": [{"nearest_O_Å": 1.351, "next_O_Å": 2.54, "between_those_O_Å": 2.7, "nearest_O's_metals": "Zn at 1.89 Å (4 O), In at 2.20 Å (6 O), In at 2.25 Å (6 O)", "its_metals": "Ga at 1.81 Å (4 O), Zn at 1.86 Å (3 O)", "Bader_charge_e": -0.03}], "atoms_within_3.5_Å_of_the_moving_H_xyz": "H 0.00 0.00 0.00; O 0.06 0.42 1.28; Ga -0.25 -1.79 -0.09; Zn 0.58 0.51 -1.69; Zn 1.95 0.46 1.22; O -1.82 -1.50 0.96; O 0.49 2.43 -0.74; In -1.13 2.28 0.85; O 1.68 -2.15 -0.66; O -2.42 1.32 -0.63; In -1.22 -0.54 2.79; O 3.06 0.28 -0.42; In -3.38 -0.17 0.45; O 0.33 -3.17 1.25; O -0.50 1.52 -3.08", "imaginary_wavenumber_cm⁻¹": 1321}, "end": {"hydrogen_is": "a hydroxyl", "hydrogen": [{"nearest_O_Å": 0.988, "next_O_Å": 2.28, "between_those_O_Å": 2.72, "nearest_O's_metals": "Zn at 1.93 Å (4 O), In at 2.24 Å (6 O), In at 2.31 Å (6 O)", "Bader_charge_e": 0.49}], "trapped_electrons": {"of_the_highest_filled_level": "Zn with 3 O has 19% (and gains 0.48 e), Ga with 4 O has 15% (and gains 0.59 e)", "closest_of_those_metals": "Zn–Ga at 2.71 Å, against 3.26 in the perfect film"}}, "end_over_the_start_eV": {"r²SCAN": 1.01, "HSE06": 0.92, "DD-PBE0": 0.93, "HISS": 1.04, "HSE06, relaxed": 0.89}, "barrier_eV": {"r²SCAN": 1.45, "HSE06": 1.47, "DD-PBE0": 1.49, "HISS": 1.63, "HSE06, relaxed": 1.46}, "barrier's_range_across_methods": {"eV": 0.17, "percent_of_their_mean": 12}, "zero-point_change_eV": -0.05, "rates": {"100 °C": {"prefactor_THz": 95.0, "log10_of_the_rate_per_second": {"HSE06": -5.9, "DD-PBE0": -6.2, "HISS": -8.0, "HSE06, relaxed": -5.7}, "range_in_decades": 2.3, "H's_rate_over_D's": 4.1}, "250 °C": {"prefactor_THz": 33.0, "log10_of_the_rate_per_second": {"HSE06": -0.6, "DD-PBE0": -0.9, "HISS": -2.1, "HSE06, relaxed": -0.5}, "range_in_decades": 1.6, "H's_rate_over_D's": 2.2}, "400 °C": {"prefactor_THz": 23.0, "log10_of_the_rate_per_second": {"HSE06": 2.4, "DD-PBE0": 2.2, "HISS": 1.2, "HSE06, relaxed": 2.5}, "range_in_decades": 1.3, "H's_rate_over_D's": 1.8}}, "notes": ["At the saddle, in r²SCAN, the highest filled level lies over the conduction edge or within 0.3 eV of it, so in a larger cell the band may take its electrons.", "At the end, in r²SCAN, the highest filled level lies over the conduction edge or within 0.3 eV of it, so in a larger cell the band may take its electrons."]}]}], "note_on_the_runs": "A run of rough relaxations has up to four, with the time of all and the steps of the longest.", "run_times": ["rough r²SCAN relaxations of a search, in our DFT code, 16 runs (162 atoms): 78 to 576 s each on 8 vCPUs (AMD EPYC).", "rough r²SCAN bands, with their saddles and descents, in our DFT code, 63 runs (162 atoms): 87 to 2,025 s each on 8 vCPUs (AMD EPYC, Intel Xeon).", "r²SCAN saddle search and single point, in our DFT code, 7 runs (162 atoms): 177 to 543 s each on 8 vCPUs (AMD EPYC).", "single points in HSE06, DD-PBE0, HISS, with the search for lower states, in our DFT code, 12 runs (162 atoms): 36 to 88 s each on one H200.", "HSE06 saddle search and single point, in our DFT code, 6 runs (162 atoms): 25 to 41 s each on one H200.", "r²SCAN relaxation and single point, in our DFT code, 6 runs (162 atoms): 149 to 204 s each on 8 vCPUs (AMD EPYC, Intel Xeon).", "HSE06 relaxation and single point, in our DFT code, 6 runs (162 atoms): 19 to 25 s each on one H200.", "the whole cell's rough r²SCAN force constants, by finite differences, in our DFT code, 8 runs (162 atoms): 146 to 166 s each on one H200.", "the whole cell's rough r²SCAN force constants, by finite differences, in our DFT code (162 atoms): 180 s on one H100.", "single points in r²SCAN, HSE06, DD-PBE0, HISS, with the search for lower states, in our DFT code, 2 runs (162 atoms): 49 to 55 s each on one H100."]}